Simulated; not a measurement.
{"material": "amorphous Al₀.₉Zr₀.₁O₁.₃₃N₀.₁₅ on GaN", "family": "amorphous insulators on GaN and silicon carbide", "design": {"channel": "GaN", "host": "Al", "guest": "Zr", "share": 0.1, "nitrogen": 0.1}, "what": "one periodic stack of amorphous Al₀.₉Zr₀.₁O₁.₃₃N₀.₁₅ and GaN(0001), with two interfaces", "formula": "Al46Ga120Zr5H18N128O76", "method": "Quenched from the melt with the learned potential PET-MAD, and partly relaxed in r²SCAN with the channel's inner planes held. The barriers use this stack's line-up, HSE06 edges for the channel, and dielectric-dependent PBE0 edges for the vibrating glass. The channel is two mirrored halves, whose backs are capped with hydrogen and face each other across a gap.", "check_against_measurements": {"summary": "Barriers for holes were compared with 18 photoemission values from three groups, mostly of simple oxides on GaN. A change of insulator within one group's values was 0.63 eV off, against 1.03 eV for predicting no change, but among the metal oxides alone it was hardly better than predicting no change. Barriers for electrons failed the same check (1.6 eV off, no better than no change), and oxynitrides, the interface's own dipole and the other properties are unchecked.", "properties": {"barrier for holes": {"bar": "missed, with an error in a change of 0.63 eV, where 0.5 was allowed and predicting no change gives 1.03", "least_change_taken_as_resolved": "0.65 eV"}}, "failed": {"barrier for electrons": "an error in a change of 1.63 eV, against a bar of 0.50 and 1.60 for predicting no change"}}, "known_limit": "Against 12 measured cases on GaN and SiC, ten of this method's conduction edges were within about 0.8 eV, as often high as low. MgO's was about 3 eV too low, and that of an oxide of Al and Ti 1.5 eV too high. So a change in the barrier for electrons between insulators was no better than predicting none.", "caveats": ["By our own rule, a cell is partly crystallised if its cations' strongest Bragg peak is over half a perfect crystal's. Glassy ones have 0.15 to 0.4 of it, and some lie between.", "The hybrid's gaps of these glasses can miss those of real films by about 2 eV either way. Silica's is 9.9 eV against a measured 8.9 (Afanas'ev and Stesmans, 2000), and MgO's barriers on GaN are 2.3 eV for holes and 0.1 for electrons, against a measured 1.2 and 2.8 (Supardan and colleagues, 2019)."], "against_photoemission": "This very pair wasn't compared. In the check's Al₂O₃ on GaN, the insulator's conduction edge over the channel's valence edge is 0.13 eV above the median of 3 series of measurements (whose values span 0.8 eV), and the barrier for holes is within 0.1 eV of the median of 2 series of measurements (whose values span 0.8 eV). Nitrogen moves the valence edge, and this design may miss by another amount.", "quench_ps": 13.8, "partly_crystallised": false, "strongest_bragg_peak_of_the_cations": 0.2, "barriers_ev": {"electrons": 2.104, "holes": 1.276}, "r2scan_gap_at_one_k_point_ev": 2.008, "largest_force_left_ev_angstrom": 0.054, "structure_from_learned_potential": {"lattice_angstrom": [[9.567, 5.524, 0.0], [-9.567, 5.524, 0.0], [0.0, 0.0, 45.663]], "sites_fractional": [["Ga", 0.0014, 0.498, 0.6139], ["Ga", 0.1644, 0.8284, 0.6148], ["Ga", 0.0047, 0.9964, 0.6119], ["Ga", 0.1659, 0.3315, 0.6141], ["Ga", 0.3397, 0.6648, 0.6141], ["Ga", 0.3334, 0.171, 0.6129], ["Ga", 0.5048, 0.5032, 0.6174], ["Ga", 0.6719, 0.841, 0.6172], ["Ga", 0.4896, 0.9901, 0.6132], ["Ga", 0.6591, 0.3297, 0.6149], ["Ga", 0.8313, 0.6702, 0.6132], ["Ga", 0.8306, 0.1665, 0.6121], ["N", 0.1701, 0.6639, 0.6007], ["N", 0.3285, 0.9992, 0.6008], ["N", 0.1657, 0.1669, 0.599], ["N", 0.3346, 0.4959, 0.6012], ["N", 0.5048, 0.8342, 0.5998], ["N", 0.5013, 0.337, 0.5999], ["N", 0.6659, 0.6729, 0.6008], ["N", 0.8371, 0.0016, 0.6013], ["N", 0.66, 0.1627, 0.6008], ["N", 0.8305, 0.4977, 0.6023], ["N", 0.0009, 0.8288, 0.5987], ["N", 0.9986, 0.3311, 0.5996], ["Ga", 0.1676, 0.6666, 0.5578], ["Ga", 0.3322, 0.9998, 0.5576], ["Ga", 0.1667, 0.1672, 0.5569], ["Ga", 0.3342, 0.4993, 0.5582], ["Ga", 0.5013, 0.8333, 0.5575], ["Ga", 0.5005, 0.3348, 0.5576], ["Ga", 0.6656, 0.6675, 0.5582], ["Ga", 0.833, 0.9989, 0.5577], ["Ga", 0.6652, 0.1664, 0.5575], ["Ga", 0.8327, 0.4996, 0.5582], ["Ga", 0.0004, 0.8324, 0.5568], ["Ga", 0.0005, 0.3333, 0.5571], ["N", 0.0, 0.5, 0.5436], ["N", 0.1667, 0.8333, 0.5436], ["N", 0.0, 0.0, 0.5436], ["N", 0.1667, 0.3333, 0.5436], ["N", 0.3333, 0.6667, 0.5436], ["N", 0.3333, 0.1667, 0.5436], ["N", 0.5, 0.5, 0.5436], ["N", 0.6667, 0.8333, 0.5436], ["N", 0.5, 0.0, 0.5436], ["N", 0.6667, 0.3333, 0.5436], ["N", 0.8333, 0.6667, 0.5436], ["N", 0.8333, 0.1667, 0.5436], ["Ga", 0.0, 0.5, 0.5007], ["Ga", 0.1667, 0.8333, 0.5007], ["Ga", 0.0, 0.0, 0.5007], ["Ga", 0.1667, 0.3333, 0.5007], ["Ga", 0.3333, 0.6667, 0.5007], ["Ga", 0.3333, 0.1667, 0.5007], ["Ga", 0.5, 0.5, 0.5007], ["Ga", 0.6667, 0.8333, 0.5007], ["Ga", 0.5, 0.0, 0.5007], ["Ga", 0.6667, 0.3333, 0.5007], ["Ga", 0.8333, 0.6667, 0.5007], ["Ga", 0.8333, 0.1667, 0.5007], ["N", 0.1667, 0.6667, 0.4867], ["N", 0.3333, 1.0, 0.4867], ["N", 0.1667, 0.1667, 0.4867], ["N", 0.3333, 0.5, 0.4867], ["N", 0.5, 0.8333, 0.4867], ["N", 0.5, 0.3333, 0.4867], ["N", 0.6667, 0.6667, 0.4867], ["N", 0.8333, 1.0, 0.4867], ["N", 0.6667, 0.1667, 0.4867], ["N", 0.8333, 0.5, 0.4867], ["N", 0.0, 0.8333, 0.4867], ["N", 1.0, 0.3333, 0.4867], ["Ga", 0.1667, 0.6667, 0.4438], ["Ga", 0.3333, 1.0, 0.4438], ["Ga", 0.1667, 0.1667, 0.4438], ["Ga", 0.3333, 0.5, 0.4438], ["Ga", 0.5, 0.8333, 0.4438], ["Ga", 0.5, 0.3333, 0.4438], ["Ga", 0.6667, 0.6667, 0.4438], ["Ga", 0.8333, 1.0, 0.4438], ["Ga", 0.6667, 0.1667, 0.4438], ["Ga", 0.8333, 0.5, 0.4438], ["Ga", 0.0, 0.8333, 0.4438], ["Ga", 1.0, 0.3333, 0.4438], ["N", 0.0, 0.5, 0.4298], ["N", 0.1667, 0.8333, 0.4298], ["N", 0.0, 0.0, 0.4298], ["N", 0.1667, 0.3333, 0.4298], ["N", 0.3333, 0.6667, 0.4298], ["N", 0.3333, 0.1667, 0.4298], ["N", 0.5, 0.5, 0.4298], ["N", 0.6667, 0.8333, 0.4298], ["N", 0.5, 0.0, 0.4298], ["N", 0.6667, 0.3333, 0.4298], ["N", 0.8333, 0.6667, 0.4298], ["N", 0.8333, 0.1667, 0.4298], ["Ga", 0.0, 0.5, 0.3869], ["Ga", 0.1667, 0.8333, 0.3869], ["Ga", 0.0, 0.0, 0.3869], ["Ga", 0.1667, 0.3333, 0.3869], ["Ga", 0.3333, 0.6667, 0.3869], ["Ga", 0.3333, 0.1667, 0.3869], ["Ga", 0.5, 0.5, 0.3869], ["Ga", 0.6667, 0.8333, 0.3869], ["Ga", 0.5, 0.0, 0.3869], ["Ga", 0.6667, 0.3333, 0.3869], ["Ga", 0.8333, 0.6667, 0.3869], ["Ga", 0.8333, 0.1667, 0.3869], ["N", 0.1667, 0.6667, 0.3729], ["N", 0.3333, 1.0, 0.3729], ["N", 0.1667, 0.1667, 0.3729], ["N", 0.3333, 0.5, 0.3729], ["N", 0.5, 0.8333, 0.3729], ["N", 0.5, 0.3333, 0.3729], ["N", 0.6667, 0.6667, 0.3729], ["N", 0.8333, 1.0, 0.3729], ["N", 0.6667, 0.1667, 0.3729], ["N", 0.8333, 0.5, 0.3729], ["N", 0.0, 0.8333, 0.3729], ["N", 1.0, 0.3333, 0.3729], ["H", 0.3333, 1.0, 0.3506], ["H", 0.1667, 0.1667, 0.3506], ["H", 0.3333, 0.5, 0.3506], ["H", 0.5, 0.8333, 0.3506], ["H", 0.6667, 0.6667, 0.3506], ["H", 0.6667, 0.1667, 0.3506], ["H", 0.8333, 0.5, 0.3506], ["H", 0.0, 0.8333, 0.3506], ["H", 1.0, 0.3333, 0.3506], ["Ga", 0.0047, 0.5017, 0.0007], ["Ga", 0.176, 0.8349, 0.0037], ["Ga", 0.0082, 0.0018, 0.9995], ["Ga", 0.1637, 0.3369, 0.9974], ["Ga", 0.3357, 0.6666, 0.9992], ["Ga", 0.3325, 0.1671, 0.9975], ["Ga", 0.5062, 0.5036, 0.9963], ["Ga", 0.6722, 0.8324, 0.0027], ["Ga", 0.5017, 0.9965, 0.0001], ["Ga", 0.6672, 0.3344, 0.0003], ["Ga", 0.8448, 0.6702, 0.0024], ["Ga", 0.837, 0.1662, 0.9999], ["N", 0.171, 0.6647, 0.0155], ["N", 0.3414, 0.0062, 0.0144], ["N", 0.1692, 0.1737, 0.0129], ["N", 0.3373, 0.4992, 0.0113], ["N", 0.5026, 0.8299, 0.0147], ["N", 0.5004, 0.3362, 0.0123], ["N", 0.6705, 0.6638, 0.0139], ["N", 0.8397, 0.001, 0.0142], ["N", 0.6686, 0.1662, 0.0128], ["N", 0.836, 0.4983, 0.0149], ["N", 0.0085, 0.8372, 0.016], ["N", 0.9989, 0.3329, 0.0144], ["Ga", 0.1671, 0.6659, 0.0575], ["Ga", 0.3351, 0.0021, 0.057], ["Ga", 0.1673, 0.1681, 0.0559], ["Ga", 0.334, 0.4995, 0.0555], ["Ga", 0.4996, 0.8325, 0.0571], ["Ga", 0.4995, 0.334, 0.0558], ["Ga", 0.6663, 0.6651, 0.0569], ["Ga", 0.8351, 0.0007, 0.057], ["Ga", 0.667, 0.1666, 0.0564], ["Ga", 0.8339, 0.4995, 0.0572], ["Ga", 0.001, 0.8344, 0.0578], ["Ga", 0.0002, 0.3331, 0.0568], ["N", 0.0, 0.5, 0.0709], ["N", 0.1667, 0.8333, 0.0709], ["N", 0.0, 0.0, 0.0709], ["N", 0.1667, 0.3333, 0.0709], ["N", 0.3333, 0.6667, 0.0709], ["N", 0.3333, 0.1667, 0.0709], ["N", 0.5, 0.5, 0.0709], ["N", 0.6667, 0.8333, 0.0709], ["N", 0.5, 0.0, 0.0709], ["N", 0.6667, 0.3333, 0.0709], ["N", 0.8333, 0.6667, 0.0709], ["N", 0.8333, 0.1667, 0.0709], ["Ga", 0.0, 0.5, 0.1138], ["Ga", 0.1667, 0.8333, 0.1138], ["Ga", 0.0, 0.0, 0.1138], ["Ga", 0.1667, 0.3333, 0.1138], ["Ga", 0.3333, 0.6667, 0.1138], ["Ga", 0.3333, 0.1667, 0.1138], ["Ga", 0.5, 0.5, 0.1138], ["Ga", 0.6667, 0.8333, 0.1138], ["Ga", 0.5, 0.0, 0.1138], ["Ga", 0.6667, 0.3333, 0.1138], ["Ga", 0.8333, 0.6667, 0.1138], ["Ga", 0.8333, 0.1667, 0.1138], ["N", 0.1667, 0.6667, 0.1278], ["N", 0.3333, 1.0, 0.1278], ["N", 0.1667, 0.1667, 0.1278], ["N", 0.3333, 0.5, 0.1278], ["N", 0.5, 0.8333, 0.1278], ["N", 0.5, 0.3333, 0.1278], ["N", 0.6667, 0.6667, 0.1278], ["N", 0.8333, 1.0, 0.1278], ["N", 0.6667, 0.1667, 0.1278], ["N", 0.8333, 0.5, 0.1278], ["N", 0.0, 0.8333, 0.1278], ["N", 1.0, 0.3333, 0.1278], ["Ga", 0.1667, 0.6667, 0.1706], ["Ga", 0.3333, 1.0, 0.1706], ["Ga", 0.1667, 0.1667, 0.1706], ["Ga", 0.3333, 0.5, 0.1706], ["Ga", 0.5, 0.8333, 0.1706], ["Ga", 0.5, 0.3333, 0.1706], ["Ga", 0.6667, 0.6667, 0.1706], ["Ga", 0.8333, 1.0, 0.1706], ["Ga", 0.6667, 0.1667, 0.1706], ["Ga", 0.8333, 0.5, 0.1706], ["Ga", 0.0, 0.8333, 0.1706], ["Ga", 1.0, 0.3333, 0.1706], ["N", 0.0, 0.5, 0.1846], ["N", 0.1667, 0.8333, 0.1846], ["N", 0.0, 0.0, 0.1846], ["N", 0.1667, 0.3333, 0.1846], ["N", 0.3333, 0.6667, 0.1846], ["N", 0.3333, 0.1667, 0.1846], ["N", 0.5, 0.5, 0.1846], ["N", 0.6667, 0.8333, 0.1846], ["N", 0.5, 0.0, 0.1846], ["N", 0.6667, 0.3333, 0.1846], ["N", 0.8333, 0.6667, 0.1846], ["N", 0.8333, 0.1667, 0.1846], ["Ga", 0.0, 0.5, 0.2275], ["Ga", 0.1667, 0.8333, 0.2275], ["Ga", 0.0, 0.0, 0.2275], ["Ga", 0.1667, 0.3333, 0.2275], ["Ga", 0.3333, 0.6667, 0.2275], ["Ga", 0.3333, 0.1667, 0.2275], ["Ga", 0.5, 0.5, 0.2275], ["Ga", 0.6667, 0.8333, 0.2275], ["Ga", 0.5, 0.0, 0.2275], ["Ga", 0.6667, 0.3333, 0.2275], ["Ga", 0.8333, 0.6667, 0.2275], ["Ga", 0.8333, 0.1667, 0.2275], ["N", 0.1667, 0.6667, 0.2415], ["N", 0.3333, 1.0, 0.2415], ["N", 0.1667, 0.1667, 0.2415], ["N", 0.3333, 0.5, 0.2415], ["N", 0.5, 0.8333, 0.2415], ["N", 0.5, 0.3333, 0.2415], ["N", 0.6667, 0.6667, 0.2415], ["N", 0.8333, 1.0, 0.2415], ["N", 0.6667, 0.1667, 0.2415], ["N", 0.8333, 0.5, 0.2415], ["N", 0.0, 0.8333, 0.2415], ["N", 1.0, 0.3333, 0.2415], ["H", 0.3333, 1.0, 0.2639], ["H", 0.1667, 0.1667, 0.2639], ["H", 0.3333, 0.5, 0.2639], ["H", 0.5, 0.8333, 0.2639], ["H", 0.6667, 0.6667, 0.2639], ["H", 0.6667, 0.1667, 0.2639], ["H", 0.8333, 0.5, 0.2639], ["H", 0.0, 0.8333, 0.2639], ["H", 1.0, 0.3333, 0.2639], ["O", 0.9507, 0.3455, 0.9109], ["Al", 0.039, 0.8358, 0.9488], ["Al", 0.6305, 0.1391, 0.6656], ["N", 0.8665, 0.6833, 0.9609], ["O", 0.361, 0.9151, 0.7116], ["O", 0.1904, 0.8364, 0.9634], ["O", 0.2776, 0.2561, 0.8051], ["O", 0.1103, 0.8961, 0.9137], ["O", 0.2647, 0.4769, 0.911], ["O", 0.5391, 0.5517, 0.809], ["O", 0.2443, 0.1185, 0.8755], ["O", 0.9982, 0.4601, 0.6536], ["Al", 0.1456, 0.0757, 0.7906], ["O", 0.8438, 0.7083, 0.6528], ["Al", 0.0126, 0.8158, 0.6716], ["O", 0.6349, 0.2131, 0.9084], ["O", 0.0455, 0.5178, 0.7588], ["Al", 0.234, 0.7546, 0.729], ["O", 0.2623, 0.4675, 0.7911], ["Al", 0.5814, 0.9466, 0.7905], ["Al", 0.2484, 0.4608, 0.8722], ["O", 0.4804, 0.9785, 0.6548], ["N", 0.515, 0.8331, 0.8218], ["Al", 0.1102, 0.9376, 0.7393], ["O", 0.7112, 0.5758, 0.855], ["Al", 0.8078, 0.3498, 0.8945], ["O", 0.3109, 0.6648, 0.9589], ["Al", 0.5489, 0.0329, 0.8973], ["Al", 0.9753, 0.2952, 0.6715], ["Al", 0.6681, 0.9661, 0.8452], ["O", 0.1107, 0.7811, 0.7469], ["Al", 0.5277, 0.0334, 0.7271], ["Al", 0.4375, 0.4966, 0.9187], ["O", 0.7052, 0.8368, 0.8579], ["O", 0.1895, 0.6868, 0.8099], ["Al", 0.0875, 0.7647, 0.832], ["Zr", 0.7803, 0.8443, 0.7561], ["O", 0.0812, 0.9461, 0.7022], ["O", 0.1534, 0.9603, 0.8177], ["O", 0.9976, 0.7116, 0.8685], ["O", 0.2438, 0.0922, 0.7561], ["Al", 0.5466, 0.6898, 0.6748], ["O", 0.6095, 0.2835, 0.6565], ["O", 0.3069, 0.6847, 0.7533], ["O", 0.566, 0.6768, 0.7537], ["O", 0.3322, 0.6244, 0.8548], ["O", 0.7899, 0.4214, 0.7525], ["O", 0.5358, 0.9216, 0.7534], ["Al", 0.4002, 0.2857, 0.871], ["O", 0.5311, 0.178, 0.7455], ["Zr", 0.926, 0.6203, 0.7667], ["N", 0.2586, 0.8593, 0.8543], ["Al", 0.1803, 0.8072, 0.8918], ["N", 0.7832, 0.4911, 0.9102], ["O", 0.4732, 0.7605, 0.7014], ["Al", 0.779, 0.4932, 0.832], ["Al", 0.8271, 0.6428, 0.8859], ["O", 0.1205, 0.3619, 0.9588], ["O", 0.1294, 0.302, 0.6545], ["Al", 0.8512, 0.5174, 0.9475], ["O", 0.78, 0.9377, 0.7221], ["O", 0.3775, 0.4227, 0.8584], ["O", 0.001, 0.5143, 0.9599], ["Al", 0.4019, 0.4234, 0.7896], ["O", 0.5065, 0.9538, 0.9606], ["Al", 0.6719, 0.977, 0.9466], ["O", 0.6012, 0.1121, 0.7998], ["Al", 0.679, 0.8168, 0.8958], ["N", 0.8027, 0.355, 0.8535], ["O", 0.1929, 0.665, 0.6961], ["O", 0.3314, 0.1725, 0.9582], ["N", 0.5405, 0.5199, 0.6581], ["O", 0.1798, 0.6798, 0.9159], ["O", 0.8278, 0.1358, 0.9587], ["O", 0.8027, 0.1727, 0.6536], ["Al", 0.1934, 0.5757, 0.782], ["O", 0.9872, 0.9125, 0.7665], ["O", 0.1034, 0.34, 0.8508], ["Zr", 0.5342, 0.6364, 0.8454], ["Al", 0.3236, 0.8224, 0.9419], ["Al", 0.7753, 0.0078, 0.6882], ["Al", 0.6198, 0.2067, 0.8348], ["Al", 0.4753, 0.7498, 0.7391], ["O", 0.3304, 0.212, 0.6521], ["O", 0.0328, 0.1461, 0.793], ["O", 0.9598, 0.1395, 0.6897], ["O", 0.7516, 0.9637, 0.7859], ["O", 0.9195, 0.6354, 0.6943], ["O", 0.3888, 0.6903, 0.6529], ["Al", 0.9102, 0.3659, 0.7417], ["Al", 0.4012, 0.2299, 0.7394], ["O", 0.536, 0.6421, 0.8954], ["O", 0.5438, 0.5523, 0.9537], ["O", 0.457, 0.1967, 0.8455], ["O", 0.7728, 0.6469, 0.7529], ["O", 0.3413, 0.2393, 0.7042], ["Al", 0.3604, 0.8055, 0.6771], ["Al", 0.7205, 0.702, 0.9465], ["O", 0.4657, 0.3984, 0.7553], ["O", 0.9248, 0.6356, 0.8111], ["O", 0.6594, 0.0845, 0.7], ["O", 0.6851, 0.3706, 0.9603], ["Al", 0.3367, 0.7657, 0.836], ["Al", 0.7292, 0.5871, 0.6811], ["Al", 0.483, 0.34, 0.6752], ["O", 0.8221, 0.1188, 0.8322], ["O", 0.0419, 0.9873, 0.9607], ["Al", 0.9809, 0.2379, 0.9349], ["O", 0.6745, 0.3595, 0.8062], ["O", 0.6152, 0.4318, 0.7049], ["O", 0.3726, 0.9329, 0.9098], ["Al", 0.6738, 0.2629, 0.7739], ["O", 0.0637, 0.1624, 0.9168], ["O", 0.6941, 0.8376, 0.9615], ["Al", 0.1421, 0.3122, 0.8115], ["Al", 0.6062, 0.5489, 0.7338], ["Al", 0.1591, 0.5287, 0.9369], ["O", 0.588, 0.0603, 0.8592], ["Zr", 0.1505, 0.1435, 0.6781], ["Al", 0.8743, 0.1489, 0.7927], ["O", 0.6631, 0.6756, 0.703], ["O", 0.9589, 0.3852, 0.7046], ["O", 0.1521, 0.8019, 0.6549], ["O", 0.8109, 0.2112, 0.762], ["O", 0.6851, 0.8652, 0.6597], ["Al", 0.2847, 0.0347, 0.847], ["Al", 0.0185, 0.555, 0.6859], ["Al", 0.9283, 0.3013, 0.8415], ["Zr", 0.2069, 0.1156, 0.9223], ["N", 0.6561, 0.9569, 0.9081], ["Al", 0.5983, 0.3391, 0.9246], ["N", 0.4419, 0.3338, 0.9098], ["O", 0.9887, 0.3385, 0.8047], ["O", 0.0427, 0.9815, 0.651], ["O", 0.792, 0.7579, 0.9102]]}, "structure_after_r2scan": {"lattice_angstrom": [[9.567, 5.524, 0.0], [-9.567, 5.524, 0.0], [0.0, 0.0, 45.663]], "sites_fractional": [["Ga", 0.9982, 0.4975, 0.6144], ["Ga", 0.1624, 0.8293, 0.6151], ["Ga", 0.0022, 0.9964, 0.6122], ["Ga", 0.1623, 0.3307, 0.6145], ["Ga", 0.3361, 0.6645, 0.6143], ["Ga", 0.3304, 0.1712, 0.6133], ["Ga", 0.5014, 0.5031, 0.6173], ["Ga", 0.6687, 0.8402, 0.6174], ["Ga", 0.4869, 0.9897, 0.6134], ["Ga", 0.6556, 0.3289, 0.6152], ["Ga", 0.8286, 0.6703, 0.6134], ["Ga", 0.8272, 0.1663, 0.6124], ["N", 0.1667, 0.6639, 0.6009], ["N", 0.3263, 0.9996, 0.6008], ["N", 0.163, 0.1669, 0.5991], ["N", 0.3309, 0.4956, 0.6013], ["N", 0.5023, 0.8338, 0.5999], ["N", 0.4985, 0.3367, 0.5999], ["N", 0.6636, 0.673, 0.6007], ["N", 0.8343, 0.0015, 0.6015], ["N", 0.657, 0.1625, 0.6007], ["N", 0.8276, 0.4974, 0.6024], ["N", 0.9988, 0.8289, 0.5988], ["N", 0.9955, 0.331, 0.5998], ["Ga", 0.1671, 0.6665, 0.558], ["Ga", 0.332, 0.9999, 0.5578], ["Ga", 0.1665, 0.1673, 0.5571], ["Ga", 0.3336, 0.4992, 0.5583], ["Ga", 0.5011, 0.8333, 0.5576], ["Ga", 0.5001, 0.3347, 0.5577], ["Ga", 0.6654, 0.6676, 0.5582], ["Ga", 0.8327, 0.999, 0.5579], ["Ga", 0.6647, 0.1663, 0.5576], ["Ga", 0.8323, 0.4995, 0.5584], ["Ga", 0.0003, 0.8324, 0.5569], ["Ga", 0.0003, 0.3333, 0.5573], ["N", 0.0, 0.5, 0.5436], ["N", 0.1667, 0.8333, 0.5436], ["N", 0.0, 0.0, 0.5436], ["N", 0.1667, 0.3333, 0.5436], ["N", 0.3333, 0.6667, 0.5436], ["N", 0.3333, 0.1667, 0.5436], ["N", 0.5, 0.5, 0.5436], ["N", 0.6667, 0.8333, 0.5436], ["N", 0.5, 0.0, 0.5436], ["N", 0.6667, 0.3333, 0.5436], ["N", 0.8333, 0.6667, 0.5436], ["N", 0.8333, 0.1667, 0.5436], ["Ga", 0.0, 0.5, 0.5007], ["Ga", 0.1667, 0.8333, 0.5007], ["Ga", 0.0, 0.0, 0.5007], ["Ga", 0.1667, 0.3333, 0.5007], ["Ga", 0.3333, 0.6667, 0.5007], ["Ga", 0.3333, 0.1667, 0.5007], ["Ga", 0.5, 0.5, 0.5007], ["Ga", 0.6667, 0.8333, 0.5007], ["Ga", 0.5, 0.0, 0.5007], ["Ga", 0.6667, 0.3333, 0.5007], ["Ga", 0.8333, 0.6667, 0.5007], ["Ga", 0.8333, 0.1667, 0.5007], ["N", 0.1667, 0.6667, 0.4867], ["N", 0.3333, 1.0, 0.4867], ["N", 0.1667, 0.1667, 0.4867], ["N", 0.3333, 0.5, 0.4867], ["N", 0.5, 0.8333, 0.4867], ["N", 0.5, 0.3333, 0.4867], ["N", 0.6667, 0.6667, 0.4867], ["N", 0.8333, 1.0, 0.4867], ["N", 0.6667, 0.1667, 0.4867], ["N", 0.8333, 0.5, 0.4867], ["N", 0.0, 0.8333, 0.4867], ["N", 1.0, 0.3333, 0.4867], ["Ga", 0.1667, 0.6667, 0.4438], ["Ga", 0.3333, 1.0, 0.4438], ["Ga", 0.1667, 0.1667, 0.4438], ["Ga", 0.3333, 0.5, 0.4438], ["Ga", 0.5, 0.8333, 0.4438], ["Ga", 0.5, 0.3333, 0.4438], ["Ga", 0.6667, 0.6667, 0.4438], ["Ga", 0.8333, 1.0, 0.4438], ["Ga", 0.6667, 0.1667, 0.4438], ["Ga", 0.8333, 0.5, 0.4438], ["Ga", 0.0, 0.8333, 0.4438], ["Ga", 1.0, 0.3333, 0.4438], ["N", 0.0, 0.5, 0.4298], ["N", 0.1667, 0.8333, 0.4298], ["N", 0.0, 0.0, 0.4298], ["N", 0.1667, 0.3333, 0.4298], ["N", 0.3333, 0.6667, 0.4298], ["N", 0.3333, 0.1667, 0.4298], ["N", 0.5, 0.5, 0.4298], ["N", 0.6667, 0.8333, 0.4298], ["N", 0.5, 0.0, 0.4298], ["N", 0.6667, 0.3333, 0.4298], ["N", 0.8333, 0.6667, 0.4298], ["N", 0.8333, 0.1667, 0.4298], ["Ga", 0.0, 0.5, 0.3869], ["Ga", 0.1667, 0.8333, 0.3869], ["Ga", 0.0, 0.0, 0.3869], ["Ga", 0.1667, 0.3333, 0.3869], ["Ga", 0.3333, 0.6667, 0.3869], ["Ga", 0.3333, 0.1667, 0.3869], ["Ga", 0.5, 0.5, 0.3869], ["Ga", 0.6667, 0.8333, 0.3869], ["Ga", 0.5, 0.0, 0.3869], ["Ga", 0.6667, 0.3333, 0.3869], ["Ga", 0.8333, 0.6667, 0.3869], ["Ga", 0.8333, 0.1667, 0.3869], ["N", 0.1667, 0.6667, 0.3729], ["N", 0.3333, 1.0, 0.3729], ["N", 0.1667, 0.1667, 0.3729], ["N", 0.3333, 0.5, 0.3729], ["N", 0.5, 0.8333, 0.3729], ["N", 0.5, 0.3333, 0.3729], ["N", 0.6667, 0.6667, 0.3729], ["N", 0.8333, 1.0, 0.3729], ["N", 0.6667, 0.1667, 0.3729], ["N", 0.8333, 0.5, 0.3729], ["N", 0.0, 0.8333, 0.3729], ["N", 1.0, 0.3333, 0.3729], ["H", 0.3333, 1.0, 0.3506], ["H", 0.1667, 0.1667, 0.3506], ["H", 0.3333, 0.5, 0.3506], ["H", 0.5, 0.8333, 0.3506], ["H", 0.6667, 0.6667, 0.3506], ["H", 0.6667, 0.1667, 0.3506], ["H", 0.8333, 0.5, 0.3506], ["H", 0.0, 0.8333, 0.3506], ["H", 1.0, 0.3333, 0.3506], ["Ga", 0.004, 0.5019, 0.0006], ["Ga", 0.1756, 0.8351, 0.0037], ["Ga", 0.0082, 0.0023, 0.9996], ["Ga", 0.1633, 0.3375, 0.9975], ["Ga", 0.3358, 0.6675, 0.9993], ["Ga", 0.3327, 0.1675, 0.9976], ["Ga", 0.5056, 0.5038, 0.9964], ["Ga", 0.6719, 0.833, 0.0025], ["Ga", 0.5017, 0.9971, 0.0], ["Ga", 0.6666, 0.3347, 0.0004], ["Ga", 0.8443, 0.6706, 0.0023], ["Ga", 0.8369, 0.1665, 0.9999], ["N", 0.1707, 0.6649, 0.0154], ["N", 0.3414, 0.0062, 0.0144], ["N", 0.1693, 0.1743, 0.013], ["N", 0.3371, 0.4998, 0.0114], ["N", 0.5028, 0.8306, 0.0147], ["N", 0.5003, 0.3367, 0.0126], ["N", 0.6703, 0.6645, 0.0138], ["N", 0.8395, 0.0014, 0.0142], ["N", 0.6686, 0.1667, 0.0128], ["N", 0.836, 0.499, 0.0148], ["N", 0.0085, 0.8376, 0.0159], ["N", 0.9986, 0.3333, 0.0143], ["Ga", 0.167, 0.6659, 0.0574], ["Ga", 0.3351, 0.0021, 0.0569], ["Ga", 0.1673, 0.1683, 0.0559], ["Ga", 0.3339, 0.4995, 0.0555], ["Ga", 0.4996, 0.8326, 0.0571], ["Ga", 0.4994, 0.334, 0.0558], ["Ga", 0.6662, 0.6652, 0.0568], ["Ga", 0.835, 0.0007, 0.0569], ["Ga", 0.667, 0.1667, 0.0563], ["Ga", 0.8339, 0.4996, 0.0571], ["Ga", 0.001, 0.8344, 0.0577], ["Ga", 0.0, 0.3332, 0.0568], ["N", 0.0, 0.5, 0.0709], ["N", 0.1667, 0.8333, 0.0709], ["N", 0.0, 0.0, 0.0709], ["N", 0.1667, 0.3333, 0.0709], ["N", 0.3333, 0.6667, 0.0709], ["N", 0.3333, 0.1667, 0.0709], ["N", 0.5, 0.5, 0.0709], ["N", 0.6667, 0.8333, 0.0709], ["N", 0.5, 0.0, 0.0709], ["N", 0.6667, 0.3333, 0.0709], ["N", 0.8333, 0.6667, 0.0709], ["N", 0.8333, 0.1667, 0.0709], ["Ga", 0.0, 0.5, 0.1138], ["Ga", 0.1667, 0.8333, 0.1138], ["Ga", 0.0, 0.0, 0.1138], ["Ga", 0.1667, 0.3333, 0.1138], ["Ga", 0.3333, 0.6667, 0.1138], ["Ga", 0.3333, 0.1667, 0.1138], ["Ga", 0.5, 0.5, 0.1138], ["Ga", 0.6667, 0.8333, 0.1138], ["Ga", 0.5, 0.0, 0.1138], ["Ga", 0.6667, 0.3333, 0.1138], ["Ga", 0.8333, 0.6667, 0.1138], ["Ga", 0.8333, 0.1667, 0.1138], ["N", 0.1667, 0.6667, 0.1278], ["N", 0.3333, 1.0, 0.1278], ["N", 0.1667, 0.1667, 0.1278], ["N", 0.3333, 0.5, 0.1278], ["N", 0.5, 0.8333, 0.1278], ["N", 0.5, 0.3333, 0.1278], ["N", 0.6667, 0.6667, 0.1278], ["N", 0.8333, 1.0, 0.1278], ["N", 0.6667, 0.1667, 0.1278], ["N", 0.8333, 0.5, 0.1278], ["N", 0.0, 0.8333, 0.1278], ["N", 1.0, 0.3333, 0.1278], ["Ga", 0.1667, 0.6667, 0.1706], ["Ga", 0.3333, 1.0, 0.1706], ["Ga", 0.1667, 0.1667, 0.1706], ["Ga", 0.3333, 0.5, 0.1706], ["Ga", 0.5, 0.8333, 0.1706], ["Ga", 0.5, 0.3333, 0.1706], ["Ga", 0.6667, 0.6667, 0.1706], ["Ga", 0.8333, 1.0, 0.1706], ["Ga", 0.6667, 0.1667, 0.1706], ["Ga", 0.8333, 0.5, 0.1706], ["Ga", 0.0, 0.8333, 0.1706], ["Ga", 1.0, 0.3333, 0.1706], ["N", 0.0, 0.5, 0.1846], ["N", 0.1667, 0.8333, 0.1846], ["N", 0.0, 0.0, 0.1846], ["N", 0.1667, 0.3333, 0.1846], ["N", 0.3333, 0.6667, 0.1846], ["N", 0.3333, 0.1667, 0.1846], ["N", 0.5, 0.5, 0.1846], ["N", 0.6667, 0.8333, 0.1846], ["N", 0.5, 0.0, 0.1846], ["N", 0.6667, 0.3333, 0.1846], ["N", 0.8333, 0.6667, 0.1846], ["N", 0.8333, 0.1667, 0.1846], ["Ga", 0.0, 0.5, 0.2275], ["Ga", 0.1667, 0.8333, 0.2275], ["Ga", 0.0, 0.0, 0.2275], ["Ga", 0.1667, 0.3333, 0.2275], ["Ga", 0.3333, 0.6667, 0.2275], ["Ga", 0.3333, 0.1667, 0.2275], ["Ga", 0.5, 0.5, 0.2275], ["Ga", 0.6667, 0.8333, 0.2275], ["Ga", 0.5, 0.0, 0.2275], ["Ga", 0.6667, 0.3333, 0.2275], ["Ga", 0.8333, 0.6667, 0.2275], ["Ga", 0.8333, 0.1667, 0.2275], ["N", 0.1667, 0.6667, 0.2415], ["N", 0.3333, 1.0, 0.2415], ["N", 0.1667, 0.1667, 0.2415], ["N", 0.3333, 0.5, 0.2415], ["N", 0.5, 0.8333, 0.2415], ["N", 0.5, 0.3333, 0.2415], ["N", 0.6667, 0.6667, 0.2415], ["N", 0.8333, 1.0, 0.2415], ["N", 0.6667, 0.1667, 0.2415], ["N", 0.8333, 0.5, 0.2415], ["N", 0.0, 0.8333, 0.2415], ["N", 1.0, 0.3333, 0.2415], ["H", 0.3333, 1.0, 0.2639], ["H", 0.1667, 0.1667, 0.2639], ["H", 0.3333, 0.5, 0.2639], ["H", 0.5, 0.8333, 0.2639], ["H", 0.6667, 0.6667, 0.2639], ["H", 0.6667, 0.1667, 0.2639], ["H", 0.8333, 0.5, 0.2639], ["H", 0.0, 0.8333, 0.2639], ["H", 1.0, 0.3333, 0.2639], ["O", 0.9447, 0.3414, 0.9105], ["Al", 0.0377, 0.8366, 0.9489], ["Al", 0.6237, 0.1376, 0.666], ["N", 0.8652, 0.6837, 0.9607], ["O", 0.3516, 0.913, 0.7118], ["O", 0.1892, 0.8367, 0.9635], ["O", 0.2705, 0.255, 0.8051], ["O", 0.1074, 0.8956, 0.9138], ["O", 0.262, 0.4781, 0.9111], ["O", 0.5317, 0.551, 0.809], ["O", 0.2407, 0.1178, 0.8757], ["O", 0.9904, 0.4583, 0.6541], ["Al", 0.1381, 0.0744, 0.7911], ["O", 0.8398, 0.7086, 0.6529], ["Al", 0.0088, 0.815, 0.6719], ["O", 0.6308, 0.2125, 0.9087], ["O", 0.0363, 0.5153, 0.7592], ["Al", 0.2236, 0.7527, 0.7294], ["O", 0.2537, 0.4652, 0.7908], ["Al", 0.5726, 0.9441, 0.791], ["Al", 0.2417, 0.4576, 0.8723], ["O", 0.4742, 0.9779, 0.6548], ["N", 0.5084, 0.8304, 0.8224], ["Al", 0.0991, 0.9345, 0.7397], ["O", 0.7065, 0.574, 0.8552], ["Al", 0.8027, 0.348, 0.8945], ["O", 0.3109, 0.6671, 0.9591], ["Al", 0.5456, 0.033, 0.8976], ["Al", 0.9673, 0.2923, 0.672], ["Al", 0.6618, 0.9644, 0.8458], ["O", 0.0992, 0.7776, 0.7471], ["Al", 0.5184, 0.0301, 0.7275], ["Al", 0.4346, 0.4963, 0.9185], ["O", 0.7008, 0.8353, 0.8576], ["O", 0.1827, 0.685, 0.8102], ["Al", 0.0829, 0.7644, 0.8323], ["Zr", 0.77, 0.8402, 0.757], ["O", 0.073, 0.9436, 0.7025], ["O", 0.1475, 0.9594, 0.8179], ["O", 0.994, 0.7103, 0.8688], ["O", 0.2336, 0.0897, 0.7562], ["Al", 0.5385, 0.6899, 0.6752], ["O", 0.6023, 0.2814, 0.6564], ["O", 0.297, 0.6825, 0.7534], ["O", 0.5554, 0.6729, 0.7536], ["O", 0.3243, 0.6212, 0.8548], ["O", 0.7807, 0.4179, 0.7523], ["O", 0.5263, 0.9186, 0.7538], ["Al", 0.3961, 0.2852, 0.871], ["O", 0.5211, 0.1746, 0.7457], ["Zr", 0.9157, 0.6165, 0.7673], ["N", 0.2544, 0.8594, 0.8545], ["Al", 0.1768, 0.8071, 0.8918], ["N", 0.7791, 0.49, 0.9103], ["O", 0.4637, 0.7588, 0.7016], ["Al", 0.7736, 0.4914, 0.8322], ["Al", 0.823, 0.6411, 0.8858], ["O", 0.1193, 0.3639, 0.9589], ["O", 0.1206, 0.2985, 0.6546], ["Al", 0.8495, 0.517, 0.9474], ["O", 0.7713, 0.9341, 0.7228], ["O", 0.3721, 0.4217, 0.8587], ["O", 1.0, 0.5149, 0.9598], ["Al", 0.3943, 0.4224, 0.7898], ["O", 0.5067, 0.9546, 0.9605], ["Al", 0.6716, 0.9773, 0.9462], ["O", 0.5931, 0.1101, 0.8001], ["Al", 0.6758, 0.8154, 0.8955], ["N", 0.7963, 0.3528, 0.8537], ["O", 0.1826, 0.6618, 0.6967], ["O", 0.3332, 0.1709, 0.9583], ["N", 0.5343, 0.5206, 0.658], ["O", 0.1783, 0.6806, 0.916], ["O", 0.8277, 0.1357, 0.9587], ["O", 0.7959, 0.1731, 0.6536], ["Al", 0.1848, 0.574, 0.7822], ["O", 0.9772, 0.9102, 0.7669], ["O", 0.097, 0.3376, 0.851], ["Zr", 0.5271, 0.6364, 0.8453], ["Al", 0.3224, 0.8235, 0.9418], ["Al", 0.7669, 0.0037, 0.6891], ["Al", 0.6139, 0.2054, 0.835], ["Al", 0.4656, 0.7471, 0.7393], ["O", 0.3242, 0.2133, 0.6521], ["O", 0.025, 0.1439, 0.7929], ["O", 0.9514, 0.1357, 0.6898], ["O", 0.7425, 0.9612, 0.7863], ["O", 0.9124, 0.634, 0.6943], ["O", 0.3799, 0.6897, 0.6531], ["Al", 0.9014, 0.3627, 0.7424], ["Al", 0.3913, 0.2266, 0.7399], ["O", 0.5315, 0.6421, 0.8953], ["O", 0.5417, 0.5524, 0.9537], ["O", 0.4518, 0.1966, 0.8454], ["O", 0.7631, 0.6427, 0.7532], ["O", 0.3344, 0.2383, 0.7043], ["Al", 0.3483, 0.8034, 0.6772], ["Al", 0.7183, 0.7015, 0.9462], ["O", 0.4565, 0.3958, 0.7553], ["O", 0.9189, 0.6348, 0.8115], ["O", 0.6508, 0.0813, 0.7004], ["O", 0.6838, 0.3713, 0.9605], ["Al", 0.33, 0.7635, 0.8363], ["Al", 0.7227, 0.5879, 0.6812], ["Al", 0.4764, 0.3401, 0.6753], ["O", 0.8156, 0.1164, 0.8325], ["O", 0.0414, 0.988, 0.9609], ["Al", 0.9804, 0.2395, 0.9348], ["O", 0.6698, 0.359, 0.8063], ["O", 0.6084, 0.4316, 0.7046], ["O", 0.3698, 0.9347, 0.9101], ["Al", 0.6654, 0.2603, 0.7742], ["O", 0.0663, 0.1656, 0.9173], ["O", 0.6935, 0.8378, 0.9614], ["Al", 0.1342, 0.31, 0.8115], ["Al", 0.5974, 0.5466, 0.7339], ["Al", 0.1608, 0.5317, 0.9372], ["O", 0.5822, 0.0595, 0.8595], ["Zr", 0.1438, 0.1418, 0.6786], ["Al", 0.8663, 0.1462, 0.7931], ["O", 0.654, 0.6737, 0.703], ["O", 0.9507, 0.3808, 0.7051], ["O", 0.1525, 0.8057, 0.6553], ["O", 0.8022, 0.2079, 0.7624], ["O", 0.6783, 0.8645, 0.6599], ["Al", 0.2798, 0.0341, 0.8469], ["Al", 0.0086, 0.5499, 0.6868], ["Al", 0.9216, 0.2987, 0.8418], ["Zr", 0.2073, 0.1158, 0.9224], ["N", 0.6538, 0.9566, 0.9077], ["Al", 0.5946, 0.3387, 0.925], ["N", 0.4386, 0.3334, 0.9098], ["O", 0.9807, 0.3359, 0.8049], ["O", 0.0394, 0.9807, 0.6512], ["O", 0.7884, 0.7566, 0.9099]]}, "definitions": "The barrier for holes is the channel's valence edge less the insulator's, and that for electrons is the insulator's conduction edge less the channel's. By our own rule, the glass's valence edge passes over one filled level for every 20 anions, which in oxides usually puts it 0.2 to 0.7 eV under the highest, and with nitrogen can put it further. Its conduction edge passes over up to as many empty levels that are spread over fewer than ten atoms.", "run_times": ["r²SCAN and HSE06 on the channel's crystal (4 atoms): 11 s on 16 vCPUs (Intel Xeon).", "melt, quench and vibrations of the glass with PET-MAD, 6 runs (124 atoms): 1,903 to 2,320 s each on 4 vCPUs (AMD EPYC).", "r²SCAN relaxation of the glass in the DFT code, 6 runs (124 atoms): 121 to 415 s each on 16 vCPUs (AMD EPYC, Intel Xeon).", "levels of the glass in the DFT code, once with HSE06 and twice with dielectric-dependent PBE0, 6 runs (124 atoms): 159 to 319 s each on 16 vCPUs (AMD EPYC, Intel Xeon).", "melt and quench of the insulator on the channel with PET-MAD, 10 runs (303 atoms): 1,510 to 3,004 s each on 16 vCPUs (AMD EPYC).", "r²SCAN relaxation of the stack in the DFT code, 10 runs (393 atoms): 268 to 513 s each on 16 vCPUs (AMD EPYC, Intel Xeon)."]}